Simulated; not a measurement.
{"formula": "Au4GaSn", "space_group": "Cmc2_1", "property": "electric field gradients and quadrupole couplings", "method": {"name": "r²SCAN", "program": "dft", "known_error": "These runs use's own PAW data, which differ from the ground state's."}, "notes": ["The gradients are for atoms at rest. Vzz is the tensor's principal value of largest size. A coupling is the size of eQVzz/h, for the isotope's tabulated quadrupole moment Q (Stone, IAEA, INDC(NDS)-0833, 2021). A site's number counts its element's sites in the structure's order.", "Spin–orbit coupling is left out, which can move the gradients at and beside Au and Sn. In our tests it moved some heavy elements' by next to nothing, and Bi's in Bi₂Se₃ by over half."], "caution": "Some of these results are doubtful; see the notes after them.", "structure": {"cell": {"a": 3.54, "b": 20.244, "c": 6.516}, "sites": [["Au", "4a", 0, 0.0655, 0], ["Au", "4a", 0, 0.1837, 0.4146], ["Au", "4a", 0, 0.3231, 0.57], ["Au", "4a", 0, 0.387, 0.1761], ["Ga", "4a", 0, 0.2181, 0.8031], ["Sn", "4a", 0, 0.4647, 0.8276]], "relaxed_in": "r²SCAN", "starting_structure": "a calculated one, made by putting other elements into a structure from the Materials Project or the Crystallography Open Database and relaxing it with the learned potential PET-OMat"}, "values": {"sites": {"Au1": {"Vzz_1e21_V_per_m2": -3.02, "asymmetry": 0.4, "Vzz_axis": "at 39° to its shortest bond (to Sn)", "isotope": "197Au", "quadrupole_coupling_size_MHz": 40.0, "highest_NQR_line_MHz": 20.5}, "Au2": {"Vzz_1e21_V_per_m2": -10.5, "asymmetry": 0.52, "Vzz_axis": "at 33° to its shortest bond (to Ga)", "isotope": "197Au", "quadrupole_coupling_size_MHz": 139, "highest_NQR_line_MHz": 72.4}, "Au3": {"Vzz_1e21_V_per_m2": -11.1, "asymmetry": 0.13, "Vzz_axis": "towards a neighbouring Au", "isotope": "197Au", "quadrupole_coupling_size_MHz": 147, "highest_NQR_line_MHz": 73.5}, "Au4": {"Vzz_1e21_V_per_m2": -12.3, "asymmetry": 0.14, "Vzz_axis": "along c", "isotope": "197Au", "quadrupole_coupling_size_MHz": 163, "highest_NQR_line_MHz": 81.7}, "Ga": {"Vzz_1e21_V_per_m2": -3.5, "asymmetry": 0.48, "isotope": "69Ga", "quadrupole_coupling_size_MHz": 14.5, "highest_NQR_line_MHz": 7.5}, "Sn": {"Vzz_1e21_V_per_m2": -7.98, "asymmetry": 0.3}}}, "ground_state": {"method": "r²SCAN", "program": "dft", "energy_above_hull_meV_per_atom": 53, "magnetic_order": "none"}, "notes_on_the_results": {"notes": ["By Löwdin's projections in the DFT code, Au2's d orbitals hold 9.68 electrons, and dxy + dx²−y² − (dxz + dyz)/2 − dz² is +0.03, with z along the axis of Vzz; Au3's d orbitals hold 9.65 electrons, and dxy + dx²−y² − (dxz + dyz)/2 − dz² is +0.02, with z along the axis of Vzz; Au4's d orbitals hold 9.70 electrons, and dxy + dx²−y² − (dxz + dyz)/2 − dz² is +0.03, with z along the axis of Vzz. These counts move charge from anions to cations, so they compare only between sites with like neighbours, and to about 0.03 electron. A positive imbalance makes Vzz more positive, but uneven p orbitals, which aren't counted, often outweigh it.", "The gradient at Au1, Au2, Au3 and Au4 is less sure than the known error says. Those of linear gold(I) were 11 to 38% too small, and those of square-planar gold(III) up to 1.9 mm/s off, most of all where the measured one is near zero.", "At Ga and Sn, a coarser mesh of k-points may change the gradient by up to a quarter, or by 0.04 × 10²¹ V/m² where it is small."]}, "run_times": {"this_property": ["r²SCAN single point with electric field gradients (12 atoms, 800 k-points): 3.2 min on 4 vCPUs (Intel Xeon).", "r²SCAN single point with electric field gradients on a coarser k-mesh as a check (12 atoms, 360 k-points): 60 s on 4 vCPUs (Intel Xeon).", "r²SCAN single point (12 atoms, 400 k-points): 41 s on 16 vCPUs (Intel Xeon).", "Together these used 28 vCPU-minutes."]}}